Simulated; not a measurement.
{"formula": "MgNi(TeO3)2", "space_group": "C2/c", "property": "magnetic ground state among collinear orders", "method": {"name": "r²SCAN+U (U = 2.4 eV on Ni)", "program": "dft", "known_error": "On oxides and halides with a U in our tests, it told rightly whether a magnet has a net moment or is an antiferromagnet in 158 of 184, missed measured ordered moments by 0.3 μB on average, and gave an order to 10 of 11 that really have none. Its competing phases and elements may have used any of our builds. Put on one zero, their energies agreed within 0.13 meV per atom in nine of ten, but about one magnetic run in fifty ended in another state."}, "notes": ["The moments are spins alone, and a site's is that within a sphere whose radius is about 0.4 of its atom's shortest bond.", "A label such as O2 counts that element's sites, in the structure's order.", "The values with spin–orbit coupling rest on a further run, with no atom moved and the spins started along c. All the others leave it out.", "In our tests on oxides of divalent Mn or Ni, the gap in r²SCAN with a U was mostly too narrow, by up to 1.8 eV."], "caution": "Some of these results are doubtful; see the notes after them.", "values": {"magnetic_order": "antiferromagnetic", "kind_of_order_is_decided_in_this_method": true, "net_moment_μB_per_formula_unit": 0.0, "site_moments_μB": {"Ni": [1.7, -1.7], "O2": [0.05, -0.05, 0.0]}, "with_spin_orbit": {"sizes_of_spin_moments_μB": {"Ni": 1.7}}, "without_it_on_the_same_k_points": {"sizes_of_spin_moments_μB": {"Ni": 1.7}}, "list_of_orders": [{"order": "the ground state's order (spins opposed in half of the Ni–Ni pairs at 2.98 Å, none at 6.34 Å and half at 7.09 Å)", "energy_meV_per_magnetic_atom": -4.0}, {"order": "spins opposed in all of the Ni–Ni pairs at 2.98 Å, all at 6.34 Å and none at 7.09 Å", "energy_meV_per_magnetic_atom": -3.6}, {"order": "spins opposed in none of the Ni–Ni pairs at 2.98 Å, all at 6.34 Å and all at 7.09 Å", "energy_meV_per_magnetic_atom": -3.1}, {"order": "spins opposed in all of the Ni–Ni pairs at 2.98 Å, half at 6.34 Å and half at 7.09 Å", "energy_meV_per_magnetic_atom": -2.1}, {"order": "parallel spins", "energy_meV_per_magnetic_atom": 0}]}, "structure": {"cell": {"a": 9.406, "b": 10.606, "c": 4.995, "beta": 94.17}, "sites": [["Mg", "4e", 0, 0.2295, 0.25], ["Ni", "4e", 0, 0.9235, 0.25], ["Te", "8f", 0.1908, 0.3763, 0.709], ["O", "8f", 0.1066, 0.3539, 0.0324], ["O", "8f", 0.1208, 0.0817, 0.1152], ["O", "8f", 0.1392, 0.2035, 0.5883]], "relaxed_in": "r²SCAN+U (U = 2.4 eV on Ni)", "starting_structure": "a calculated one from the Alexandria database"}, "ground_state": {"method": "r²SCAN+U", "program": "dft", "energy_above_hull_meV_per_atom": 138}, "notes_on_the_results": {"notes": ["By their coarse meshes of k-points, the list's energies can be several meV off.", "Spins are opposed in half of the Ni–Ni pairs at 2.98 Å. The spins form (1 1 −1) layers 1.4 to 2.7 Å apart, two up and two down.", "This is the lowest state found from 11 collinear starts. The list's distances and energies, per Ni, are from rougher runs with fewer k-points, on the structure relaxed from parallel spins. With the full k-points, and relaxed only where that promised a gain, this state lies 4.0 meV per Ni below parallel spins. Relaxing this order promised next to no gain, so its structure is the one to which the parallel start relaxed. The list leaves out further states, from −1.9 up."]}}